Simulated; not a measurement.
{"formula": "Cs2TiH4F10", "space_group": "P2_1/c", "property": "spin–orbit splittings at the band edges", "method": {"name": "r²SCAN with spin–orbit coupling", "program": "dft", "known_error": "In our tests on 11 semiconductors with no atom heavier than tellurium, r²SCAN's split-off energies were typically 5% under the measured ones (in Carrier and Wei, arXiv:cond-mat/0403409), while its gaps are usually too narrow, and its spin splittings have had only one test against measurement (Sakano et al., arXiv:1205.3005)."}, "notes": ["The bands, and so the gap, were made self-consistent with spin–orbit coupling, with no atom moved.", "The crystal has an inversion, which with time reversal keeps every level twofold, so no band's spins are split.", "Coordinates of k are in the reciprocal axes of the conventional cell.", "The remaining notes are on the crystal's structure and ground state.", "The gap of a halide in r²SCAN is typically 25 to 35% too narrow, by our tests."], "values": {"r²SCAN_gap_without_the_coupling_eV": 5.46, "r²SCAN_gap_with_the_coupling_eV": 5.46, "valence_top_at": "near k = (0.25, 0, −0.42)", "conduction_bottom_at": "Γ", "valence_spin_splitting_meV": 0, "valence_spin_splitting_coefficient_α_eV_Å": 0, "conduction_spin_splitting_meV": 0, "conduction_spin_splitting_coefficient_α_eV_Å": 0}, "structure": {"cell": {"a": 7.681, "b": 7.08, "c": 10.319, "beta": 115.69}, "sites": [["Cs", "4e", 0.368, 0.2157, 0.8343], ["Ti", "2a", 0, 0, 0], ["H", "4e", 0.1762, 0.5974, 0.9985], ["H", "4e", 0.2212, 0.7028, 0.7718], ["F", "4e", 0.0244, 0.7501, 0.4485], ["F", "4e", 0.0467, 0.582, 0.6868], ["F", "4e", 0.2631, 0.0341, 0.0635], ["F", "4e", 0.2794, 0.5068, 0.0328], ["F", "4e", 0.3393, 0.7275, 0.3204]], "relaxed_in": "r²SCAN", "starting_structure": "a guess, made by putting other elements into another crystal's structure, and relaxing or resizing it with learned potentials"}, "ground_state": {"method": "r²SCAN", "program": "dft", "energy_above_hull_meV_per_atom": 0, "magnetic_order": "none"}, "notes_on_the_results": {"notes": ["Without the coupling, neither edge is a threefold level that lies clear of the other bands, so no split-off energy is given."]}, "run_times": {"this_property": ["r²SCAN+SOC single point with band energies (34 atoms, 24 k-points, with a search for the band edges over many further k-points): 53 s on 16 vCPUs (Intel Xeon)."]}}